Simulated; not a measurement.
{"formula": "NiGe", "space_group": "Pnma", "property": "electron–phonon coupling and superconductivity", "method": {"name": "Harmonic phonons and their coupling to the electrons by linear response in r²SCAN, without spin–orbit coupling, and then the isotropic Eliashberg equations, with an assumed μ* of 0.13, the conventional value (arXiv:cond-mat/9604124), which we take at the phonons' root mean square energy", "program": "dft", "known_error": "In our tests on 39 superconductors it gave 0.3 to 5.5 times the measured transition temperature, and typically 1.3 times, on 20 its λ was typically 1.5 times the value inferred from experiment, and a few metals that hardly superconduct, or don't, got transitions of up to 12 K."}, "notes": ["The mesh of phonons stands for a supercell 12 Å wide. The electrons' smearing of 0.4 eV, with which the phonons were calculated, can hide a weak charge-density wave.", "A transition temperature of zero means that none was found down to 0.1 K."], "structure": {"cell": {"a": 5.295, "b": 3.464, "c": 5.794}, "sites": [["Ni", "4c", 0.0053, 0.25, 0.1925], ["Ge", "4c", 0.1904, 0.25, 0.5869]], "relaxed_in": "r²SCAN", "starting_structure": "a measured one from the Crystallography Open Database"}, "values": {"electron_phonon_coupling_lambda": 0.22, "lambda_by_the_element_that_moves": {"Ni": 0.11, "Ge": 0.11}, "three_lowest_branches_share_of_lambda_percent": 24, "most_strongly_coupled_share_of_the_zone_that_gives_half_of_lambda_percent": 42, "superconducting_temperature_K": 0.0, "superconducting_temperature_at_other_mu_star_K": {"0.10": 0, "0.16": 0}, "superconducting_temperature_anisotropic_K": 0.0, "sommerfeld_coefficient_with_phonon_enhancement_mJ_per_K2_per_mol_of_formula_units": 1.6, "states_of_both_spins_at_fermi_level_per_eV_per_atom": 0.28, "plasma_energy_eV": 5.1, "root_mean_square_fermi_speed_1e6_m_per_s": 0.69, "coupling_weighted_logarithmic_mean_phonon_energy_meV": 18, "coupling_weighted_root_mean_square_phonon_energy_meV": 21, "lambda_times_mean_square_phonon_energy_meV2": 96, "phonon_energy_below_which_half_of_lambda_lies_meV": 19, "highest_phonon_energy_meV": 35}, "ground_state": {"method": "r²SCAN", "program": "dft", "energy_above_hull_meV_per_atom": 0, "magnetic_order": "none"}, "notes_on_the_results": {"notes": ["With an eighth of the points on the mesh for the Fermi surface, λ comes out 1% higher. The full mesh's density of states is within 3% of the converged one. The phonons' own mesh wasn't refined. The phonons were calculated directly at only some of the wavevectors that would double the primitive cell, so an instability there could be missed. They are only interpolated at q = (0, 0, 0.5), q = (0, 0.5, 0), q = (0.5, 0, 0), q = (0.5, 0, 0.5), q = (0.5, 0.5, 0) and q = (0.5, 0.5, 0.5) in the reciprocal axes of the cell that is given."]}, "run_times": {"this_property": ["r²SCAN single point, 2 runs (8 atoms): 8 s (90 k-points) and 41 s (840 k-points) on 4 vCPUs (Intel Xeon).", "r²SCAN relaxation (8 atoms, 400 k-points, 4 steps): 12 s on 16 vCPUs (AMD EPYC).", "r²SCAN DFPT electron–phonon coupling with its ground state, Boltzmann resistivity and Eliashberg equations (8 atoms, 486 k-points, 18-point q-mesh, 9,216-point fine k- and q-mesh): 98 min on 60 vCPUs (Intel Xeon).", "Together these used 98 vCPU-hours."]}}